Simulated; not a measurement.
{"formula": "Tl4Pm3ErS8", "space_group": "R-3m", "property": "relaxed structure and formation energy", "method": {"name": "r²SCAN+rVV10", "program": "our DFT code"}, "notes": ["A learned potential took the relaxation's first steps, and DFT finished it. No distortion of lower symmetry was looked for, except any that an order of spins or orbitals brings, so the crystal may be unstable against one.", "The values with spin–orbit coupling rest on a further run, with no atom moved. All the others leave it out. In our tests on six compounds, our DFT code and VASP differed by 0.01 eV per atom on average in the coupling's effect on the formation energy.", "The hull is built from a list of measured and predicted phases of these elements, in the same method. Most of those were relaxed by a learned potential and then loosely by DFT, which in a few left the potential's cell as it was.", "The density takes Pm's mass number as 145.", "A label such as Tl1 counts that element's sites, in the structure's order.", "Our list of phases has no other structure of this formula, so none was compared.", "Pm and Er are calculated as trivalent, with their 4f electrons held in the core, so those moments and levels are left out. Their PAW files are pslibrary's, regenerated with an added f projector that was set by agreement with VASP.", "Holding 4f in the core leaves false steps in formation energy from one lanthanide to the next. The energy above the hull mostly cancels these steps. A frozen 4f shell overstates the lanthanides' contraction. In our r²SCAN tests against measured cells, insulators' volumes were typically 2% too large with Pr or Nd and 1 to 2% too small with Dy to Tm, against 0.5% too large with Y, La or Lu.", "Promethium has no stable isotope, so this crystal is radioactive.", "The gap in r²SCAN+rVV10 is typically 20 to 30% too narrow, by our tests.", "Its values with spin–orbit coupling are our DFT code's without it, plus the changes that VASP finds in r²SCAN, since our DFT code can't add it with our PAW files that hold 4f electrons in the core."], "caution": "Some of these results are doubtful; see the notes after them.", "structure": {"cell": {"a": 8.14, "c": 22.332}, "sites": [["Tl", "3a", 0, 0, 0], ["Tl", "9e", 0.5, 0, 0], ["Pm", "9d", 0.5, 0, 0.5], ["Er", "3b", 0, 0, 0.5], ["S", "6c", 0, 0, 0.2357], ["S", "18h", 0.1622, 0.8378, 0.5676]], "relaxed_in": "r²SCAN+rVV10", "before_relaxation": {"source": "a calculated one from the Alexandria database", "space_group": "R-3m", "cell": {"a": 8.223, "c": 22.523}, "sites": [["Tl", "3a", 0, 0, 0], ["Tl", "9e", 0.5, 0, 0], ["Pm", "9d", 0.5, 0, 0.5], ["Er", "3b", 0, 0, 0.5], ["S", "6c", 0, 0, 0.2346], ["S", "18h", 0.1626, 0.8374, 0.5667]]}}, "values": {"formation_energy_eV_per_atom": -1.702, "energy_above_hull_meV_per_atom": 4, "band_gap_eV": 1.67, "density_g_per_cm3": 6.51, "volume_Å3_per_atom": 26.7, "magnetic_order_without_4f_moments": "none", "formation_energy_with_spin_orbit_eV_per_atom": -1.667, "band_gap_with_spin_orbit_eV": 1.65, "dimensions_of_bonding": 3, "is_polar": false, "nearest_neighbours_Å": {"Er–S": 2.74, "Pm–S": 2.81, "Tl–S": 3.21}, "neighbours": {"Tl1": "6 S at 3.27 Å [TlS₆ octahedron, angles 79 to 101°]", "Tl2": "6 S at 3.21 Å [TlS₆ octahedron, angles 76 to 104°]", "Pm": "6 S (2 at 2.81 and 4 at 2.82 Å) [PmS₆ octahedron, angles 84 to 96°]", "Er": "6 S at 2.74 Å [ErS₆ octahedron]", "S1": "3 Pm at 2.81 Å and 3 Tl at 3.21 Å", "S2": "1 Er at 2.74 Å, 2 Pm at 2.82 Å and 3 Tl (2 at 3.21 and 1 at 3.27 Å)"}, "lowest_mixture_of_other_formulas": [{"formula": "TlPmS2", "space_group": "R-3m", "share_of_atoms": 0.75, "formation_energy_eV_per_atom": -1.695, "structure_is_by_analogy": true}, {"formula": "TlErS2", "space_group": "R-3m", "share_of_atoms": 0.25, "formation_energy_eV_per_atom": -1.74, "structure_is_from": "the Materials Project"}], "energy_above_that_mixture_meV_per_atom": 4}, "notes_on_the_results": {"notes": ["Through its 6 S, Tl1 shares edges with 6 Tl and 6 Pm, and corners with 6 Er. Through its 6 S, Tl2 shares edges with 6 Tl, 4 Pm and 2 Er, and corners with 6 Pm. Through its 6 S, Pm shares edges with 6 Tl, 4 Pm and 2 Er, and corners with 6 Tl. Through its 6 S, Er shares edges with 6 Tl and 6 Pm, and corners with 6 Tl.", "The formation energy is relative to hcp Tl, double hcp Pm, hcp Er (taken without spin, though weak 5d moments would lower that metal by about 20 meV per atom in r²SCAN with 4f frozen) and orthorhombic S₈.", "No moments survive from a start with parallel spins.", "Whether the band gap is direct is left open, since the calculated cell is nearly 4 copies of a smaller one, whose bands it folds together.", "In VASP's r²SCAN, the gap with spin–orbit coupling is 1.71 eV, against 1.73 eV without it."], "on_the_method": {"known_error": "On compounds with a large volume per atom in our tests, it missed measured formation enthalpies by 0.06 eV per atom and volumes by 1.7% on average. Its competing phases and elements may have used any of our builds. Put on one zero, their energies agreed within 0.13 meV per atom in nine of ten, but about one magnetic run in fifty ended in another state."}}, "run_times": {"relaxation_and_ground_state": ["The learned potential PET-OMat, first guess at the structure, which DFT may not use (16 atoms): 9 s on 4 vCPUs (AMD EPYC).", "Our DFT code, r²SCAN+rVV10 single point (16 atoms, 25 k-points, spin-polarised): 14 s on 4 vCPUs (Intel Xeon).", "Our DFT code, r²SCAN+rVV10 relaxation, 2 runs (16 atoms): 5 s (98 k-points, 2 steps) and 9 s (25 k-points, 5 steps) on 16 vCPUs.", "Our DFT code, r²SCAN+rVV10 single point with band energies (16 atoms, 25 k-points, bands at 35 k-points): 5 s on 16 vCPUs (AMD EPYC).", "Our DFT code, r²SCAN+rVV10 single point with band energies (16 atoms, 25 k-points, bands at 14 k-points): 8 s on 4 vCPUs (AMD EPYC)."]}}